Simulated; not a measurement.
{"material": "amorphous SiO₂/largely crystalline HfO₂ with an oxide layer of 50% B and 50% Dy", "family": "dipole layers between amorphous silica and largely crystalline hafnia", "design": {"dopant": "B", "codopant": "Dy", "share": 50}, "added_cations_1e14_per_cm2": {"B": 3.63, "Dy": 3.63}, "method": "Learned potentials made this structure. NEP89 quenched the two films, and PET-MAD relaxed them, and then, with every mass set to 25 u, melted the middle of the stack at 5000 K, held it at 3200 K for 4.5 ps, cooled it to 1400 K in 9 ps and then to 100 K, and relaxed it. r²SCAN in our DFT code at 500 eV (PAW, Γ point, dipole correction) then relaxed it for up to 12 steps, towards 0.12 eV/Å. Atoms tagged 0 stayed where the potentials put them, and those tagged 2 moved as one body. The undoped stacks' and crystalline oxides' values were calculated beforehand in our DFT code, with the same PAW files. A threshold shift is the vacuum step of a blank, which is the same stack with a layer of HfO₂, less this stack's. The learned potential is poor for open 4f shells, so it melted Y in place of Dy, and only the DFT relaxation tells the two apart. There Dy is trivalent, with its 4f electrons held in the core, so their levels are left out of the gap.", "check_against_measurements": "This method missed its check: for six elements, differences between mean shifts were 0.32 V off, where 0.25 was allowed and predicting no change gives 0.44. That supports a large change's direction, and not its size. The other quantities are unchecked. No measured shift was compared for B. Measured with Dy alone, in other stacks: about −0.25 V from a 1 nm cap, of which an unknown share reached the interface (Van Elshocht et al., Journal of Vacuum Science and Technology B 27, 209, 2009).", "limits": "There is no silicon channel, gate metal or fixed charge, and the layer was put at the interface by hand. The potentials have no explicit long-range electrostatics. PET-MAD's energies favour large dipoles more than r²SCAN's do, so it probably exaggerates differences between layers. The slab's free faces can set its gap. The melt's height is fixed by an assumed volume for each oxide, which the added thickness mostly repeats.", "note": "This is one small glass. Its step scatters from glass to glass by 0.6 to 1.2 V, depending on the layer, so only the mean of many is a prediction. A state's shares are as our DFT code divides it among the atoms, and another division would give other shares.", "caution": "Some of these results are doubtful; see the notes after them.", "zero_of_the_shifts": "The blank only adds HfO₂ to HfO₂, which should shift nothing, yet its vacuum step lies 0.26 ± 0.05 V from that of the stack with no layer, for an unknown cause. So the zero of these shifts is unsure by about that much, and those from the blank were mostly more negative than the measured ones.", "threshold_shift_of_all_cells_V": {"mean": -0.361, "standard_error": 0.077, "cells": 128, "mean_from_the_stack_with_no_layer": -0.097}, "r2SCAN": {"vacuum_step_hafnia_less_silica_eV": -0.875, "slab_gap_eV": 4.542, "highest_filled_state_shares": {"O": 0.94, "Si": 0.03, "Hf": 0.0, "B": 0.0, "Dy": 0.02}, "lowest_empty_state_shares": {"O": 0.44, "Si": 0.0, "Hf": 0.54, "B": 0.01, "Dy": 0.01}, "threshold_shift_V": 0.421, "largest_force_left_eV_per_angstrom": 0.161, "dopants": {"B": {"effective_coordination_number": 2.96, "oxygen_bond_angstrom": 1.378, "share_of_its_oxygens_on_Si": 0.17, "share_of_its_oxygens_on_Hf": 0.58}, "Dy": {"effective_coordination_number": 4.72, "oxygen_bond_angstrom": 2.248, "share_of_its_oxygens_on_Si": 0.53, "share_of_its_oxygens_on_Hf": 0.47}}, "Si_O_Si_bridges": 43, "oxygens_on_one_Si": 10, "O_O_bonds": 0}, "structure_from_the_learned_potentials": {"cell_angstrom": [10.5, 10.5, 29.0], "elements": "O O Si Si Si O O O Si O O Si O O Si O Si O Si Si O O O O O Si O Si O O O O Si O Si Si O O Si O O O O Si O O O O O O Si O O Si O O O O O O Si O Si O Si Si O O O Si Si O O O O O O O Hf O O Hf O Hf O Hf Hf O Hf O Hf Hf O O Hf O O O Hf O O O O O O Hf O O Hf O O Hf O O Hf O Hf O Hf O Hf Hf Hf O Hf O Hf O O O Hf O O O O O O O O O Hf O O Hf O B O O B O Dy O Dy O B Dy O O O O Dy O B O", "tags": "11100011100110011011101000011110000000100010011110101111001111101011100022111121112122111221121122212221122111211111211112212211121212112211111211111111111111111111", "positions_angstrom": [[6.146, 8.784, 10.283], [10.292, 1.109, 9.489], [0.91, 6.216, 10.99], [5.177, 0.056, 6.829], [10.236, 8.836, 7.215], [8.065, 0.122, 8.528], [7.866, 3.224, 11.23], [1.908, 0.485, 10.776], [8.864, 2.562, 12.382], [1.141, 4.42, 7.609], [4.697, 5.555, 5.649], [4.899, 1.847, 13.755], [9.461, 10.081, 18.659], [2.021, 5.082, 5.244], [1.091, 3.98, 6.042], [10.233, 7.341, 11.246], [5.91, 7.297, 13.973], [6.965, 6.523, 6.792], [9.31, 10.328, 9.514], [4.882, 4.833, 9.465], [1.301, 6.455, 9.432], [5.476, 10.496, 8.392], [8.375, 6.975, 9.191], [4.266, 1.364, 6.43], [8.49, 2.088, 6.8], [3.159, 6.142, 5.774], [2.283, 10.496, 5.459], [5.562, 10.284, 9.983], [0.266, 4.756, 11.07], [5.887, 0.853, 14.591], [5.411, 6.231, 10.098], [9.384, 10.019, 6.419], [2.674, 8.983, 5.972], [4.204, 9.258, 6.55], [2.622, 1.268, 6.442], [8.585, 3.684, 6.456], [8.774, 4.814, 7.636], [2.877, 6.382, 7.362], [1.427, 1.332, 9.488], [6.706, 0.15, 6.223], [2.934, 7.616, 5.091], [1.292, 8.655, 6.804], [2.203, 3.697, 12.573], [8.154, 0.487, 6.95], [1.854, 2.555, 5.864], [8.78, 9.387, 10.756], [3.274, 4.801, 9.317], [9.424, 0.159, 15.193], [2.469, 9.4, 12.738], [9.471, 7.399, 7.022], [6.359, 2.614, 11.177], [7.084, 4.106, 5.865], [5.382, 3.569, 10.317], [1.096, 3.406, 11.456], [6.316, 1.092, 10.589], [7.603, 7.164, 11.534], [10.009, 3.853, 5.61], [5.543, 4.683, 8.012], [3.697, 1.148, 12.924], [5.778, 2.677, 12.694], [8.788, 7.722, 10.582], [5.277, 7.225, 12.477], [3.063, 0.064, 11.857], [2.164, 1.002, 8.002], [6.051, 7.353, 11.05], [2.068, 5.464, 8.425], [1.644, 2.849, 10.001], [4.2, 10.16, 10.797], [8.725, 3.318, 13.796], [8.352, 6.4, 7.655], [6.032, 5.204, 6.539], [10.206, 9.215, 8.796], [9.292, 3.333, 22.265], [1.786, 10.193, 21.646], [0.398, 4.616, 17.808], [8.784, 3.051, 17.69], [9.166, 8.121, 13.72], [7.374, 6.583, 14.238], [3.228, 8.594, 22.094], [10.432, 2.439, 11.999], [7.515, 4.269, 20.208], [0.397, 7.219, 16.422], [9.87, 8.677, 23.909], [5.921, 3.497, 21.278], [1.816, 1.598, 23.571], [2.997, 1.557, 21.908], [5.898, 6.086, 16.782], [4.962, 5.611, 21.04], [5.774, 9.926, 16.092], [4.045, 3.375, 22.061], [8.603, 1.414, 22.06], [3.249, 8.61, 18.226], [3.338, 7.919, 20.173], [6.727, 4.749, 22.805], [5.876, 10.491, 20.904], [4.8, 1.836, 20.24], [9.682, 7.027, 22.024], [7.129, 7.74, 23.836], [5.854, 6.613, 22.884], [0.772, 9.059, 15.489], [9.797, 10.168, 21.77], [1.421, 3.549, 21.771], [1.897, 8.645, 23.725], [6.742, 2.177, 22.378], [10.033, 1.834, 19.966], [0.543, 6.92, 23.484], [1.64, 6.809, 21.786], [2.24, 5.07, 20.016], [8.533, 4.995, 18.603], [10.008, 5.04, 20.217], [1.809, 5.024, 23.794], [3.602, 1.27, 18.623], [9.594, 6.864, 18.291], [2.018, 2.953, 17.901], [0.585, 10.44, 19.891], [9.564, 6.208, 15.078], [8.636, 5.237, 22.026], [9.308, 8.631, 16.47], [0.974, 3.479, 19.709], [4.93, 6.455, 14.959], [0.865, 6.658, 19.732], [2.94, 5.17, 22.085], [0.428, 3.382, 23.465], [6.638, 8.118, 16.728], [8.299, 8.536, 22.431], [9.812, 1.416, 23.753], [8.071, 8.466, 18.134], [1.702, 6.673, 14.996], [2.153, 1.741, 20.086], [7.296, 10.33, 22.429], [5.579, 7.22, 19.946], [9.833, 5.207, 23.806], [2.063, 10.327, 18.44], [5.313, 8.385, 21.647], [7.328, 6.876, 21.4], [8.354, 1.05, 12.404], [3.858, 6.76, 23.146], [4.224, 0.017, 22.332], [3.986, 9.471, 16.587], [0.518, 8.508, 20.033], [8.405, 1.268, 18.495], [4.576, 10.073, 19.184], [7.404, 1.201, 20.147], [0.604, 10.266, 23.359], [4.632, 7.02, 18.125], [10.0, 9.58, 15.711], [1.936, 6.452, 12.207], [1.302, 3.92, 15.722], [8.688, 6.991, 14.322], [6.128, 8.876, 14.299], [7.997, 10.054, 13.668], [4.318, 2.982, 14.854], [9.334, 4.016, 15.602], [7.673, 5.108, 16.718], [1.321, 3.821, 17.073], [1.034, 8.093, 13.377], [4.881, 4.301, 16.751], [1.746, 7.255, 17.916], [6.948, 8.958, 19.785], [4.638, 1.917, 17.014], [2.759, 4.974, 14.144], [7.2, 0.071, 17.384], [4.639, 3.071, 16.25], [7.071, 6.506, 18.695]]}, "structure_after_r2SCAN": {"cell_angstrom": [10.5, 10.5, 29.0], "elements": "O O Si Si Si O O O Si O O Si O O Si O Si O Si Si O O O O O Si O Si O O O O Si O Si Si O O Si O O O O Si O O O O O O Si O O Si O O O O O O Si O Si O Si Si O O O Si Si O O O O O O O Hf O O Hf O Hf O Hf Hf O Hf O Hf Hf O O Hf O O O Hf O O O O O O Hf O O Hf O O Hf O O Hf O Hf O Hf O Hf Hf Hf O Hf O Hf O O O Hf O O O O O O O O O Hf O O Hf O B O O B O Dy O Dy O B Dy O O O O Dy O B O", "tags": "11100011100110011011101000011110000000100010011110101111001111101011100022111121112122111221121122212221122111211111211112212211121212112211111211111111111111111111", "positions_angstrom": [[6.035, 8.632, 10.086], [10.217, 1.114, 9.462], [0.758, 6.159, 11.008], [5.177, 0.056, 6.829], [10.236, 8.836, 7.215], [8.065, 0.122, 8.528], [7.705, 2.938, 11.234], [1.761, 0.276, 10.654], [8.718, 2.323, 12.39], [1.141, 4.42, 7.609], [4.697, 5.555, 5.649], [4.515, 1.824, 13.65], [8.523, 9.999, 18.6], [2.021, 5.082, 5.244], [1.091, 3.98, 6.042], [10.05, 7.266, 11.261], [5.32, 7.348, 13.801], [6.965, 6.523, 6.792], [9.28, 10.295, 9.514], [4.825, 4.681, 9.432], [1.312, 6.418, 9.496], [5.476, 10.496, 8.392], [8.311, 6.947, 9.181], [4.266, 1.364, 6.43], [8.49, 2.088, 6.8], [3.159, 6.142, 5.774], [2.283, 10.496, 5.459], [5.41, 10.131, 9.96], [0.129, 4.688, 10.992], [5.439, 0.869, 14.607], [5.359, 6.028, 10.122], [9.384, 10.019, 6.419], [2.674, 8.983, 5.972], [4.204, 9.258, 6.55], [2.622, 1.268, 6.442], [8.585, 3.684, 6.456], [8.774, 4.814, 7.636], [2.877, 6.382, 7.362], [1.357, 1.275, 9.461], [6.706, 0.15, 6.223], [2.934, 7.616, 5.091], [1.292, 8.655, 6.804], [2.0, 3.697, 12.593], [8.154, 0.487, 6.95], [1.854, 2.555, 5.864], [8.686, 9.334, 10.698], [3.226, 4.694, 9.269], [8.874, 0.302, 15.486], [2.218, 9.272, 12.718], [9.471, 7.399, 7.022], [6.167, 2.44, 11.182], [7.084, 4.106, 5.865], [5.271, 3.34, 10.195], [0.942, 3.345, 11.459], [6.11, 0.871, 10.741], [7.422, 7.104, 11.503], [10.009, 3.853, 5.61], [5.543, 4.683, 8.012], [3.452, 1.037, 12.731], [5.526, 2.616, 12.674], [8.62, 7.693, 10.584], [4.924, 7.307, 12.248], [2.868, -0.149, 11.761], [2.164, 1.002, 8.002], [5.896, 7.269, 10.957], [2.068, 5.464, 8.425], [1.602, 2.743, 10.079], [4.028, 9.877, 10.737], [8.417, 3.074, 13.78], [8.352, 6.4, 7.655], [6.032, 5.204, 6.539], [10.206, 9.215, 8.796], [8.337, 3.251, 22.122], [0.832, 10.111, 21.503], [-0.445, 4.512, 17.631], [7.872, 3.018, 17.597], [8.6, 8.164, 13.753], [6.75, 6.619, 14.104], [2.274, 8.512, 21.951], [10.281, 2.372, 12.001], [6.547, 4.194, 20.067], [-0.37, 7.176, 16.28], [8.916, 8.595, 23.766], [4.957, 3.427, 21.137], [0.862, 1.516, 23.428], [2.043, 1.475, 21.765], [5.042, 6.066, 16.626], [4.007, 5.544, 20.892], [4.971, 9.838, 15.961], [3.091, 3.293, 21.917], [7.649, 1.332, 21.917], [2.341, 8.575, 18.076], [2.407, 7.861, 20.019], [5.773, 4.667, 22.662], [4.93, 10.426, 20.763], [3.87, 1.776, 20.077], [8.728, 6.945, 21.88], [6.175, 7.658, 23.693], [4.899, 6.531, 22.741], [0.123, 9.064, 15.537], [8.842, 10.086, 21.626], [0.467, 3.467, 21.628], [0.943, 8.563, 23.581], [5.777, 2.088, 22.208], [9.122, 1.762, 19.808], [-0.411, 6.838, 23.341], [0.686, 6.727, 21.643], [1.297, 4.988, 19.884], [7.569, 4.925, 18.488], [9.058, 4.932, 20.064], [0.855, 4.942, 23.651], [2.69, 1.227, 18.456], [8.662, 6.767, 18.196], [1.191, 2.876, 17.798], [-0.321, 10.358, 19.749], [8.846, 6.124, 14.995], [7.682, 5.155, 21.882], [8.582, 8.628, 16.426], [0.047, 3.392, 19.56], [4.263, 6.501, 14.711], [-0.083, 6.576, 19.604], [1.986, 5.088, 21.942], [-0.526, 3.3, 23.322], [5.834, 8.05, 16.576], [7.345, 8.454, 22.288], [8.858, 1.334, 23.609], [7.226, 8.395, 18.031], [1.028, 6.721, 14.956], [1.23, 1.65, 19.94], [6.342, 10.248, 22.285], [4.63, 7.158, 19.798], [8.878, 5.125, 23.662], [1.13, 10.265, 18.28], [4.359, 8.303, 21.504], [6.374, 6.799, 21.254], [8.343, 0.767, 12.472], [2.904, 6.678, 23.003], [3.27, -0.065, 22.189], [3.158, 9.536, 16.494], [-0.394, 8.43, 19.901], [7.521, 1.211, 18.37], [3.633, 10.004, 19.075], [6.48, 1.114, 19.991], [-0.35, 10.184, 23.215], [3.74, 7.038, 17.927], [9.39, 9.627, 15.845], [1.631, 6.424, 12.336], [0.663, 3.943, 15.617], [8.06, 7.002, 14.235], [5.488, 8.916, 14.172], [7.478, 10.185, 13.932], [3.798, 2.909, 14.682], [8.611, 3.973, 15.591], [6.765, 5.033, 16.546], [0.574, 3.78, 16.946], [0.584, 8.15, 13.339], [3.805, 4.403, 16.458], [0.856, 7.161, 17.839], [6.028, 8.864, 19.641], [3.786, 2.019, 16.936], [2.259, 5.028, 14.215], [6.342, -0.013, 17.261], [3.82, 3.088, 16.082], [6.107, 6.402, 18.541]]}, "notes_on_the_results": {"known_limit": "Where our DFT code holds a lanthanide's 4f shell in the core, it uses pslibrary's PAW files with an added f projector. That projector was set by agreement with VASP, so a repeat in VASP isn't wholly independent. "}, "run_times": ["melt and quench of 2 cells with the learned potential PET-MAD, 64 runs (164 atoms): 2,063 to 5,415 s each on 4 vCPUs (AMD EPYC, Intel Xeon).", "r²SCAN relaxation in our DFT code, 128 runs (164 atoms): 121 to 945 s each on 16 vCPUs (AMD EPYC, Intel Xeon).", "HSE06 single point in our DFT code, 4 runs (164 atoms): 488 to 1,310 s each on 16 vCPUs (AMD EPYC, Intel Xeon)."]}